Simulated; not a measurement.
{"formula": "YbP5", "space_group": "P2_1", "property": "magnetic moments under pressure", "method": {"name": "r²SCAN, from cells of slightly less and more volume with the shape and atoms relaxed, at 0 K", "program": "dft", "known_error": "In our tests of r²SCAN on three strongly magnetic metals, the net moment's fall with pressure was within 12% of the measured one in two of them, but three times too small in YFe₂, and in 29 crystals whose d ln m/d ln V was 1 or more, another meta-GGA found no magnetic order in half, and typically differed by a factor of two in the rest."}, "notes": ["The values leave out spin–orbit coupling.", "The remaining notes are on the crystal's structure and ground state.", "r²SCAN binds trivalent Yb too weakly, by about 0.6 eV for each Yb atom beyond its usual error, and divalent YbCl₂ by 0.4, in our tests against measurement. It also puts Yb's filled 4f levels too high, which narrows the gap of a compound of divalent Yb or closes it.", "r²SCAN can give a metal moments that are too large, or that the real one lacks, and can choose the wrong order."], "caution": "The crystal's structure or ground state is in some doubt; see the notes after the results.", "structure": {"cell": {"a": 5.397, "b": 16.865, "c": 5.402, "beta": 102.53}, "sites": [["Yb", "2a", 0.0955, 0, 0.0126], ["Yb", "2a", 0.3984, 0.2346, 0.9841], ["P", "2a", 0.1326, 0.8636, 0.3616], ["P", "2a", 0.1563, 0.1464, 0.3235], ["P", "2a", 0.1521, 0.7412, 0.2284], ["P", "2a", 0.2099, 0.676, 0.589], ["P", "2a", 0.275, 0.3741, 0.6386], ["P", "2a", 0.2833, 0.3753, 0.2378], ["P", "2a", 0.2895, 0.5623, 0.4106], ["P", "2a", 0.3154, 0.8743, 0.7615], ["P", "2a", 0.3432, 0.0902, 0.6776], ["P", "2a", 0.3589, 0.4969, 0.7712]], "relaxed_in": "r²SCAN", "starting_structure": "a calculated one from the Materials Project"}, "values": {"log_moment_slope_with_log_volume": -0.87, "hydrostatic_bulk_modulus_GPa": 54.4}, "ground_state": {"method": "r²SCAN", "program": "dft", "energy_above_hull_meV_per_atom": 0, "magnetic_order": "ferrimagnetic", "kind_of_order_is_decided_in_this_method": false}, "notes_on_the_results": {"notes": ["With 2% less and more volume (steps of 0.02 in ln V), and the shape and atoms relaxed, in the same magnetic order, the pressure changes by +1.13 and −1.04 GPa, which is a bulk modulus of 54.4 GPa. Each 1% of volume changes a by 0.25%, b by 0.35% and c by 0.37%, and the angles too.", "The integral of the spin density's size, which is 0.09 μB per atom, changes by +1.70% when squeezed and by −1.79% when stretched, so d ln m/d ln V is −0.87. The net moment changes by −0.004 and +0.005 μB per formula unit.", "The remaining notes are on the crystal's structure and ground state.", "The crystal's relaxation moved far from the starting structure.", "Spin–orbit coupling takes the ground state's density of states at the Fermi level from 0.41 to 0.58 per eV per atom. So large a change may come from a sharp peak, and is then unreliable."]}, "run_times": {"this_property": ["r²SCAN relaxation in a fixed cell, 4 runs (24 atoms, 192 k-points, spin-polarised): from 15 min (3 steps) to 28 min (6 steps) on 16 vCPUs (AMD EPYC), summing to 83 min.", "r²SCAN relaxation in a fixed cell, 3 runs (24 atoms, 192 k-points, spin-polarised, 6 steps): 23 to 47 min each on 32 vCPUs (AMD EPYC), summing to 1.8 h.", "r²SCAN relaxation in a fixed cell, with its SCF unconverged, 3 runs (24 atoms, 192 k-points, spin-polarised): 11 to 13 min each on 16 vCPUs (AMD EPYC), summing to 37 min.", "Together these used 90 vCPU-hours."]}}